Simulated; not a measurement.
{"formula": "Zr2TaRu5B2", "space_group": "P4/mbm", "property": "relaxed structure and formation energy", "method": {"name": "r²SCAN", "program": "dft", "known_error": "On alloys and other crystals with few anions or none in our tests, it missed measured formation enthalpies by 0.05 eV per atom and volumes by 1.5% on average. Its competing phases and elements may have used any of our builds. Put on one zero, their energies agreed within 0.13 meV per atom in nine of ten, but about one magnetic run in fifty ended in another state."}, "notes": ["A learned potential took the relaxation's first steps, and DFT finished it. No distortion of lower symmetry was looked for, except any that an order of spins or orbitals brings, so the crystal may be unstable against one.", "The values with spin–orbit coupling rest on a further run, with no atom moved. All the others leave it out.", "The hull is built from a list of measured and predicted phases of these elements, in the same method. Most of those were relaxed by a learned potential and then loosely by DFT, which in a few left the potential's cell as it was.", "In our tests the cohesive energies of 22 transition metals missed by 0.4 eV per atom on average, and a compound carries its elements' errors in proportion.", "The states at the Fermi level are averaged over about 0.1 eV.", "A label such as Ru1 counts that element's sites, in the structure's order.", "Our list of phases has no other structure of this formula, so none was compared."], "structure": {"cell": {"a": 9.447, "c": 3.093}, "sites": [["Zr", "4g", 0.1756, 0.6756, 0], ["Ta", "2a", 0, 0, 0], ["Ru", "2c", 0, 0.5, 0.5], ["Ru", "8j", 0.0706, 0.218, 0.5], ["B", "4g", 0.379, 0.879, 0]], "relaxed_in": "r²SCAN", "before_relaxation": {"source": "a calculated one from the Alexandria database", "space_group": "P4/mbm", "cell": {"a": 9.518, "c": 3.111}, "sites": [["Zr", "4g", 0.1758, 0.6758, 0], ["Ta", "2a", 0, 0, 0], ["Ru", "2c", 0, 0.5, 0.5], ["Ru", "8j", 0.0703, 0.2183, 0.5], ["B", "4g", 0.379, 0.879, 0]]}}, "values": {"formation_energy_eV_per_atom": -0.724, "energy_above_hull_meV_per_atom": 0, "cohesive_energy_eV_per_atom": 7.04, "band_gap_eV": 0.0, "states_at_fermi_level_per_eV_per_atom": 0.26, "unenhanced_sommerfeld_coefficient_mJ_per_K2_per_mol_of_atoms": 0.62, "density_g_per_cm3": 10.71, "volume_Å3_per_atom": 13.8, "magnetic_order": "none", "formation_energy_with_spin_orbit_eV_per_atom": -0.725, "band_gap_with_spin_orbit_eV": 0.0, "states_at_fermi_level_with_spin_orbit_per_eV_per_atom": 0.26, "dimensions_of_bonding": 3, "is_polar": false, "nearest_neighbours_Å": {"Ru–B": 2.22, "Ta–Ru": 2.66, "Zr–B": 2.72}, "neighbours": {"Zr": "3 B (1 at 2.72 and 2 at 2.85 Å), 10 Ru (2 at 2.81, 4 at 2.88 and 4 at 2.97 Å), 2 Zr at 3.09 Å and 2 Ta at 3.48 Å", "Ta": "8 Ru at 2.66 Å, 2 Ta at 3.09 Å and 4 Zr at 3.48 Å", "Ru1": "4 B at 2.24 Å, 6 Ru (4 at 2.75 and 2 at 3.09 Å) and 4 Zr at 2.81 Å", "Ru2": "2 B at 2.22 Å (88° apart), 2 Ta at 2.66 Å, 6 Ru at 2.75 to 3.09 Å and 4 Zr (2 at 2.88 and 2 at 2.97 Å)", "B": "6 Ru (4 at 2.22 and 2 at 2.24 Å) and 3 Zr (1 at 2.72 and 2 at 2.85 Å)"}, "lowest_mixture_of_other_formulas": [{"formula": "Zr3Ru5B2", "space_group": "P4/mbm", "share_of_atoms": 0.667, "formation_energy_eV_per_atom": -0.678, "structure_is_from": "Alexandria"}, {"formula": "Ta3Ru5B2", "space_group": "P4/mbm", "share_of_atoms": 0.333, "formation_energy_eV_per_atom": -0.583, "structure_is_from": "the Materials Project"}], "energy_above_that_mixture_meV_per_atom": -77}, "notes_on_the_results": {"notes": ["The formation energy is relative to ω-Zr (lower in r²SCAN than its usual form), bcc Ta, hcp Ru and α-rhombohedral B.", "The relaxed crystal is itself among the listed phases, one from Alexandria.", "No lower state came from starting with parallel spins.", "Its electrons could fill whole bands, but these overlap the next by at least 1.37 eV."]}, "run_times": {"relaxation_and_ground_state": ["The learned potential PET-MAD, first guess at the structure, which DFT may not use (20 atoms): 14 s on 4 vCPUs (AMD EPYC).", "r²SCAN single point, 4 runs (20 atoms): from 11 s (112 k-points, light settings) to 33 s (112 k-points, spin-polarised, light settings) on 4 vCPUs (AMD EPYC), summing to 97 s.", "r²SCAN single point (20 atoms, 324 k-points): 12 s on 16 vCPUs (AMD EPYC).", "r²SCAN relaxation (20 atoms, 144 k-points, 6 steps): 14 s on 16 vCPUs (AMD EPYC).", "r²SCAN single point with band energies (20 atoms, 162 k-points, bands at 108 k-points): 18 s on 16 vCPUs (AMD EPYC).", "r²SCAN single point with density of states (20 atoms, 90 k-points, 720-point k-mesh for the density of states): 12 s on 16 vCPUs (AMD EPYC).", "r²SCAN+SOC single point with density of states (20 atoms, 90 k-points, 720-point k-mesh for the density of states): 55 s on 16 vCPUs (AMD EPYC).", "Together these used 37 vCPU-minutes."]}}